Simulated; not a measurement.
{"formula": "Na4Au2SbAs", "space_group": "Amm2", "property": "relaxed structure and formation energy", "method": {"name": "r²SCAN", "program": "dft", "known_error": "On compounds other than oxides and halides in our tests, it missed measured formation enthalpies by 0.06 eV per atom and volumes by 1.6% on average. Its competing phases and elements may have used any of our builds. Put on one zero, their energies agreed within 0.13 meV per atom in nine of ten, but about one magnetic run in fifty ended in another state."}, "notes": ["A learned potential took the relaxation's first steps, and DFT finished it. No distortion of lower symmetry was looked for, except any that an order of spins or orbitals brings, so the crystal may be unstable against one.", "The values with spin–orbit coupling rest on a further run, with no atom moved. All the others leave it out.", "The hull is built from a list of measured and predicted phases of these elements, in the same method. Most of those were relaxed by a learned potential and then loosely by DFT, which in a few left the potential's cell as it was.", "In our tests the cohesive energies of 22 transition metals missed by 0.4 eV per atom on average, and a compound carries its elements' errors in proportion.", "A label such as Na1 counts that element's sites, in the structure's order.", "Our list of phases has no other structure of this formula, so none was compared.", "With spin–orbit coupling a gap in r²SCAN is usually too narrow, so it needn't be nearer the real one than the gap without."], "caution": "Some of these results are doubtful; see the notes after them.", "values": {"formation_energy_eV_per_atom": -0.564, "energy_above_hull_meV_per_atom": 5, "cohesive_energy_eV_per_atom": 2.64, "band_gap_eV": 0.58, "gap_is_direct": false, "least_direct_gap_eV": 0.59, "density_g_per_cm3": 5.89, "volume_Å3_per_atom": 24.07, "magnetic_order": "none", "formation_energy_with_spin_orbit_eV_per_atom": -0.563, "band_gap_with_spin_orbit_eV": 0.43, "least_direct_gap_with_spin_orbit_eV": 0.48, "dimensions_of_bonding": 3, "is_polar": true, "nearest_neighbours_Å": {"Au–As": 2.51, "Au–Sb": 2.68, "Na–As": 3.05, "Na–Sb": 3.09}, "neighbours": {"Na1": "2 Sb at 3.09 and 3.16 Å, 5 Na (1 at 3.16, 2 at 3.45 and 2 at 3.70 Å), 4 Au (2 at 3.20 and 2 at 3.53 Å) and 2 As at 3.31 Å", "Na2": "2 As at 3.05 and 3.11 Å, 5 Na (1 at 3.33, 2 at 3.45 and 2 at 3.70 Å), 4 Au (2 at 3.35 and 2 at 3.46 Å) and 2 Sb at 3.37 Å", "Au": "1 As at 2.51 Å, 1 Sb at 2.68 Å, 2 Au at 2.88 and 2.91 Å and 8 Na at 3.20 to 3.53 Å", "Sb": "2 Au at 2.68 Å (66° apart) and 8 Na (2 at 3.09, 2 at 3.16 and 4 at 3.37 Å)", "As": "2 Au at 2.51 Å (70° apart) and 8 Na (2 at 3.05, 2 at 3.11 and 4 at 3.31 Å)"}, "lowest_mixture_of_other_formulas": [{"formula": "Na2AuAs", "space_group": "Cmcm", "share_of_atoms": 0.5, "formation_energy_eV_per_atom": -0.589, "structure_is_from": "the Materials Project"}, {"formula": "Na2AuSb", "space_group": "Cmcm", "share_of_atoms": 0.5, "formation_energy_eV_per_atom": -0.549, "structure_is_from": "the Materials Project"}], "energy_above_that_mixture_meV_per_atom": 5}, "structure": {"cell": {"a": 5.787, "b": 9.046, "c": 7.357}, "sites": [["Na", "4d", 0, 0.1744, 0], ["Na", "4e", 0.5, 0.184, 0.3133], ["Au", "4c", 0.2514, 0, 0.677], ["Sb", "2a", 0, 0, 0.3714], ["As", "2b", 0.5, 0, 0.9565]], "relaxed_in": "r²SCAN", "before_relaxation": {"source": "a calculated one from the Open Quantum Materials Database", "space_group": "Amm2", "cell": {"a": 5.818, "b": 9.034, "c": 7.268}, "sites": [["Na", "4d", 0, 0.177, 0], ["Na", "4e", 0.5, 0.1849, 0.3198], ["Au", "4c", 0.2521, 0, 0.6784], ["Sb", "2a", 0, 0, 0.3671], ["As", "2b", 0.5, 0, 0.9659]]}}, "notes_on_the_results": {"notes": ["With a gap as narrow as this crystal's, r²SCAN can put the wrong valley lowest, as it does in Ge.", "The formation energy is relative to bcc Na, fcc Au, rhombohedral Sb and black As (not its usual form).", "The relaxed crystal is itself among the listed phases, one from OQMD.", "No moments survive from a start with parallel spins.", "The band gap is indirect, from a point near k = (0, 0.06, 0.54) to Γ. The least direct gap lies at the zone-boundary point k = (0, 1, 0). Here k is in the reciprocal axes of the conventional cell.", "Spin–orbit coupling changes the gap by at most a third, and on average narrows the direct gaps by under a third of the least one, so the bands are taken not to be inverted by it.", "Without spin–orbit coupling, a narrow gap in r²SCAN of a compound of Sb, Te, Hg or Tl can be too wide as well as too narrow."]}, "run_times": {"relaxation_and_ground_state": ["The learned potential PET-MAD, first guess at the structure, which DFT may not use (8 atoms): 11 s on 4 vCPUs (Intel Xeon).", "r²SCAN single point, 4 runs (8 atoms): from 9 s (72 k-points) to 27 s (256 k-points) on 4 vCPUs, summing to 84 s.", "r²SCAN relaxation (8 atoms, 96 k-points, 5 steps): 23 s on 4 vCPUs (Intel Xeon).", "r²SCAN single point with band energies, 2 runs (8 atoms, 144 k-points): 18 s (bands at 28 k-points) and 51 s (bands at 125 k-points) on 4 vCPUs (Intel Xeon).", "r²SCAN+SOC single point with band energies, 2 runs (8 atoms, 72 k-points): 8 s (bands at 10 k-points) and 15 s (with a search for the band edges over many further k-points) on 16 vCPUs (AMD EPYC).", "Together these used 19 vCPU-minutes."]}}